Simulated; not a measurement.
{"formula": "RhPdSb", "space_group": "P4/nmm", "property": "plasma frequency and Fermi velocity", "method": {"name": "r²SCAN", "program": "The DFT code and BoltzTraP2 26.3.1", "known_error": "In our tests on 28 metals, its plasma frequencies missed the measured ones by 13% in the median and were mostly too high, most of all in the magnets Fe and FeSn, at 1.7 and 2.6 times the measured."}, "notes": ["BoltzTraP2 interpolated the bands from 180 irreducible k-points. The sums over the Fermi surface are at 300 K, without spin–orbit coupling. The plasma frequency is Drude's, unscreened. All electrons are taken to have one mean free path λ, which isn't calculated. Correlations that make electrons heavier are left out."], "structure": {"origin_choice": 2, "cell": {"a": 4.029, "c": 6.494}, "sites": [["Rh", "2a", 0.75, 0.25, 0], ["Pd", "2c", 0.25, 0.25, 0.3447], ["Sb", "2c", 0.25, 0.25, 0.7449]], "relaxed_in": "r²SCAN", "starting_structure": "a calculated one from the Open Quantum Materials Database"}, "values": {"plasma_frequency_eV": 3.35, "rms_fermi_velocity_1e5_m_per_s": 6.91, "resistivity_times_mean_free_path_1e-16_ohm_m2": 30.9, "lowest_plasma_frequency_eV": 2.72, "highest_plasma_frequency_eV": 3.62, "resistivity_times_mean_free_path_along_best_axis_1e-16_ohm_m2": 27.3, "resistivity_times_mean_free_path_along_worst_axis_1e-16_ohm_m2": 41.9}, "ground_state": {"method": "r²SCAN", "program": "dft", "energy_above_hull_meV_per_atom": 0, "magnetic_order": "none"}, "notes_on_the_results": {"notes": ["The plasma frequency is 3.62 eV in the ab plane and 2.72 along c, with a root mean square of 3.35. On their own k-mesh, these sums have 0.16 states per eV and atom at the Fermi level.", "The resistivity times λ is 27.3 × 10⁻¹⁶ Ω m² in the ab plane and 41.9 along c, with a harmonic mean of 30.9."]}, "run_times": {"this_property": ["r²SCAN single point with band energies, 3 runs (6 atoms, 392 k-points): from 11 s (bands at 75 k-points) to 18 s (bands at 320 k-points) on 4 vCPUs (AMD EPYC), summing to 40 s.", "BoltzTraP2, band interpolation and Boltzmann transport, 2 runs (6 atoms, 4 bands): 5 s (75 irreducible k-points) and 5 s (180 irreducible k-points) on 4 vCPUs (Intel Xeon).", "Together these used 3.3 vCPU-minutes."]}}